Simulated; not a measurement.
{"formula": "CdSiAs2", "space_group": "I-42d", "property": "point defect", "of": {"defect": "As on Si's site"}, "method": {"name": "r²SCAN supercell at one k-point, searched from several starting structures in PBEsol, corrected for its size, and set against HSE06's band edges", "program": "VASP 6.6.1, with our DFT code for the band edges and the permittivity, and pydefect 0.10.1 for the correction", "known_error": "This sort of defect wasn't checked systematically, but donors' levels deeper than 0.1 eV were 0.4 eV from measured ones on average, and anion vacancies' 0.6 eV; formation energies were 0.5 eV off for Schottky and Frenkel pairs, nearly all in halides, and a like calculation of neutral oxygen vacancies was 0.8 eV off."}, "notes": ["Charges from +1 to −3 were calculated, in a supercell of 48 atoms whose images lie 10.8 Å apart. There, at one mean-value k-point, away from Γ, VASP relaxed 18 defect structures with PBEsol, and then, with r²SCAN, the best at each charge that the defect held. A relaxation stops, often at its first step in the second functional, once it is predicted to gain under 4 meV more in the first or 8 meV in the second, and that gain is counted. One that runs out of steps may have up to 50 meV left. The size correction (after Kumagai and Oba) uses a static permittivity of 13.5 to 14.1 by axis."], "caution": "Some of these results are doubtful; see the notes after them.", "values": {"host_band_gap_eV": 1.43, "stable_charges": [1, 0, -1], "transition_levels": [{"charges": "+1/0", "above_valence_band_eV": 1.01, "below_conduction_band_eV": 0.42}, {"charges": "0/-1", "above_valence_band_eV": 1.23, "below_conduction_band_eV": 0.2}], "formation_energy_with_fermi_level_at_valence_band_top_eV": {"+1": 0.13, "0": 1.14, "-1": 2.37, "-2": 4.32}, "formation_energy_with_fermi_level_in_mid_gap_eV": 0.84, "growth_for_these_energies": {"favours_the_defect": "most", "chemical_potentials_from_elements_at_0_K_eV": {"As": 0.0, "Si": -0.37}, "in_equilibrium_with": ["elemental As", "solid CdAs₂ from the Materials Project"]}, "opposite_growth": {"chemical_potentials_from_elements_at_0_K_eV": {"As": -0.39, "Si": 0.0}, "in_equilibrium_with": ["elemental Si", "solid Cd₃As₂ from the Materials Project"], "adds_to_formation_energy_eV": 0.76}, "unpaired_electrons": {"+1": 0, "0": 1, "-1": 0}, "capture_of_a_carrier": {"charge_before": 0, "captures": "hole", "zero_phonon_line_eV": 1.01, "relaxation_energy_eV": 0.15, "mean_phonon_energy_meV": 28, "huang_rhys_factor": 5.2, "classical_barrier_to_nonradiative_capture_eV": 1.29, "emission_peak_if_radiative_eV": 0.86, "emission_width_at_300_K_eV": 0.21}}, "structure": {"cell": {"a": 5.918, "c": 10.937}, "sites": [["Cd", "4a", 0, 0, 0], ["Si", "4b", 0, 0, 0.5], ["As", "8d", 0.2905, 0.25, 0.125]], "relaxed_in": "r²SCAN", "starting_structure": "a calculated one from the Materials Project"}, "ground_state": {"method": "r²SCAN", "program": "our DFT code", "energy_above_hull_meV_per_atom": 0, "magnetic_order": "none"}, "notes_on_the_results": {"notes": ["Aligned by the mean electrostatic potential, HSE06's valence-band top lies 0.20 eV below r²SCAN's, and its conduction-band bottom 0.15 eV above r²SCAN's, whose gap is 1.08 eV with the supercell's settings. Unless it is said below, a deep level stays put while those edges move, so its depth changes by that edge's shift.", "At a charge of +1, it has 4 As at 2.46 Å, where Si had 4 As at 2.37 Å. At a charge of 0, with one unpaired electron and 74% of the atoms' spin on five As, it has 4 As at 2.49 to 2.52 Å, where Si had 4 As at 2.37 Å. At a charge of −1, it has 3 As at 2.44 to 2.47 Å, where Si had 4 As at 2.37 Å, and lies 1.5 Å off the site.", "At a charge of 0 the defect can capture a hole from the valence-band top, which frees 1.01 eV. The atoms then move, by 2.5 amu^½ Å in mass-weighted distance, and give 0.15 eV to phonons, so the emission peaks at 0.86 eV. Of that relaxation, 0.03 eV is the correction for the cell's size, mostly for the ions' polarisation beyond it. The motion and its forces are only those within the cell. By the forces that set off that motion, the phonons' mean energy is 28 meV, and so the Huang–Rhys factor is 5.2. That makes the band 0.15 eV wide at half its height in the cold, and 0.21 eV at 300 K. The two states' parabolas cross 1.3 eV up, which is the classical barrier to capture without light. Any error in HSE06's gap passes into these energies. Stiff modes rule the phonons' mean energy, so the Huang–Rhys factor is a lower bound. In our tests in GaN, this method's emission peaks were 0.15 to 0.9 eV too low.", "With the Fermi level at the valence-band top, the formation energy is 6.36 eV at a charge of −3. By these runs that charge is never stable, and in a larger cell the defect may not keep it.", "The charge 0 is stable by only 0.11 eV, which is within this method's error, so it may not be stable at all. Only the nearest neighbours are listed, so longer bonds may be left out.", "The remaining notes are on the crystal's structure and ground state.", "At its size, the gap in r²SCAN is typically 20 to 40% too narrow, by our tests, and can be under half the real one."]}, "run_times": {"this_property": ["Our DFT code, r²SCAN single point (8 atoms, 75 k-points): 4 s on 4 vCPUs (AMD EPYC).", "Our DFT code, HSE06 single point with band energies (8 atoms, 75 k-points, bands at 4 k-points): 55 s on 16 vCPUs (Intel Xeon).", "Our DFT code, r²SCAN single point with band energies (8 atoms, 5×5×5 k-mesh, bands at 4 k-points): 9 s on 4 vCPUs (AMD EPYC).", "Our DFT code, r²SCAN DFPT Γ-point phonons, permittivity and Born charges with their ground state (8 atoms, 147 k-points, 147-point k-mesh for the density and further k-points of its own for the field's response): 3.1 min on 4 vCPUs (Intel Xeon 6975P-C).", "pydefect, finite-size charge corrections, 21 runs: 2 to 3 s each on 4 vCPUs, summing to 44 s.", "Its runs, timed or not, include those on the perfect crystal, and any on an element, but not those behind its hull of competing phases."]}}